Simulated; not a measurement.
{"material": "amorphous SiO₂/largely crystalline HfO₂ with an oxide layer of 50% B and 50% Mg", "family": "dipole layers between amorphous silica and largely crystalline hafnia", "design": {"dopant": "Mg", "codopant": "B", "share": 50}, "added_cations_1e14_per_cm2": {"B": 3.63, "Mg": 3.63}, "method": "Learned potentials made this structure. NEP89 quenched the two films, and PET-MAD relaxed them, and then, with every mass set to 25 u, melted the middle of the stack at 5000 K, held it at 3200 K for 4.5 ps, cooled it to 1400 K in 9 ps and then to 100 K, and relaxed it. r²SCAN at 500 eV (PAW, Γ point, dipole correction) then relaxed it for up to 12 steps, towards 0.12 eV/Å. Atoms tagged 0 stayed where the potentials put them, and those tagged 2 moved as one body. The undoped stacks' and crystalline oxides' values were calculated beforehand in the DFT code, with the same PAW files. A threshold shift is the vacuum step of a blank, which is the same stack with a layer of HfO₂, less this stack's.", "check_against_measurements": "This method missed its check: for six elements, differences between mean shifts were 0.32 V off, where 0.25 was allowed and predicting no change gives 0.44. That supports a large change's direction, and not its size. The other quantities are unchecked.", "limits": "There is no silicon channel, gate metal or fixed charge, and the layer was put at the interface by hand. The potentials have no explicit long-range electrostatics. PET-MAD's energies favour large dipoles more than r²SCAN's do, so it probably exaggerates differences between layers. The slab's free faces can set its gap. The melt's height is fixed by an assumed volume for each oxide, which the added thickness mostly repeats.", "note": "This is one small glass. Its step scatters from glass to glass by 0.6 to 1.2 V, depending on the layer, so only the mean of many is a prediction. A state's shares are as the DFT code divides it among the atoms, and another division would give other shares.", "zero_of_the_shifts": "The blank only adds HfO₂ to HfO₂, which should shift nothing, yet its vacuum step lies 0.26 ± 0.05 V from that of the stack with no layer, for an unknown cause. So the zero of these shifts is unsure by about that much, and those from the blank were mostly more negative than the measured ones. This layer's mean shift is negative from the blank and positive from the stack with no layer, so the calculation doesn't show which way it moves a threshold.", "threshold_shift_of_all_cells_V": {"mean": -0.23, "standard_error": 0.079, "cells": 127, "mean_from_the_stack_with_no_layer": 0.039}, "r2SCAN": {"vacuum_step_hafnia_less_silica_eV": -1.995, "slab_gap_eV": 3.789, "highest_filled_state_shares": {"O": 0.94, "Si": 0.0, "Hf": 0.01, "Mg": 0.02, "B": 0.03}, "lowest_empty_state_shares": {"O": 0.41, "Si": 0.0, "Hf": 0.58, "Mg": 0.0, "B": 0.01}, "threshold_shift_V": 0.435, "largest_force_left_eV_per_angstrom": 0.092, "dopants": {"B": {"effective_coordination_number": 2.93, "oxygen_bond_angstrom": 1.365, "share_of_its_oxygens_on_Si": 0.27, "share_of_its_oxygens_on_Hf": 0.55}, "Mg": {"effective_coordination_number": 3.97, "oxygen_bond_angstrom": 2.021, "share_of_its_oxygens_on_Si": 0.36, "share_of_its_oxygens_on_Hf": 0.57}}, "Si_O_Si_bridges": 43, "oxygens_on_one_Si": 10, "O_O_bonds": 0}, "structure_from_the_learned_potentials": {"cell_angstrom": [10.5, 10.5, 28.0], "elements": "O O Si O O O O Si Si O O Si O O O Si O O Si Si Si O O Si O O O Si O O Si Si O O O O O Si Si O O O Si Si O O Si O O Si O O O O O O O O O Si O Si Si O O O O Si Si O O Si O Hf O Hf O Hf Hf O O Hf Hf O O O O Hf O O O O O O O Hf O Hf O Hf O Hf O O Hf O O Hf O O O Hf O Hf O O O O O Hf O O O Hf O O O O Hf Hf O Hf Hf Hf O O O Hf O O O O O Hf O Mg O B Mg O B Mg O O B O Mg O B O O O", "tags": "011101000101001110010010000011001100010010101110111010100001101011110111112211121121222211222112111112122111222222221111121112121221121222211222111111111111111111", "positions_angstrom": [[2.293, 9.936, 7.062], [8.087, 0.449, 9.433], [4.786, 9.393, 14.53], [2.301, 5.582, 10.716], [10.026, 10.475, 7.267], [10.276, 6.361, 12.022], [7.614, 9.796, 5.958], [3.198, 8.731, 6.468], [0.568, 2.601, 8.535], [4.219, 1.476, 12.3], [9.346, 1.275, 5.17], [4.569, 0.032, 11.654], [1.461, 1.271, 8.543], [9.196, 4.045, 5.302], [5.919, 3.561, 12.211], [6.617, 6.073, 9.667], [7.776, 7.152, 12.945], [6.15, 9.936, 8.114], [1.002, 10.329, 7.962], [7.219, 3.792, 11.313], [3.392, 6.002, 7.344], [3.493, 7.612, 7.621], [8.284, 4.719, 12.097], [0.441, 7.893, 5.668], [5.853, 1.203, 6.152], [0.282, 7.858, 7.309], [1.754, 5.787, 7.41], [6.083, 5.442, 6.61], [8.062, 6.67, 10.322], [5.811, 0.202, 10.65], [0.398, 6.431, 8.119], [9.341, 2.633, 6.091], [6.819, 4.458, 9.901], [3.728, 3.465, 10.713], [2.081, 8.043, 5.396], [0.166, 2.857, 6.993], [4.703, 9.292, 5.986], [2.899, 4.412, 9.702], [6.062, 10.117, 6.498], [10.09, 9.16, 5.086], [3.837, 3.928, 13.445], [6.029, 2.026, 8.613], [4.627, 4.888, 14.551], [9.2, 10.286, 5.862], [1.043, 9.519, 9.423], [1.533, 3.734, 9.151], [1.831, 9.492, 10.848], [9.614, 5.577, 7.524], [1.349, 10.462, 12.084], [4.387, 3.102, 12.158], [9.804, 2.478, 9.513], [6.267, 6.156, 8.052], [3.437, 8.555, 14.906], [4.55, 5.86, 6.143], [3.392, 9.91, 10.742], [10.116, 6.56, 5.156], [7.469, 5.895, 5.836], [5.995, 3.833, 6.613], [8.076, 2.392, 7.071], [6.481, 0.554, 9.231], [4.97, 9.378, 12.839], [9.087, 5.544, 5.947], [8.894, 1.473, 10.373], [3.85, 4.76, 8.314], [1.745, 7.992, 11.448], [1.047, 4.416, 17.282], [5.475, 6.709, 10.575], [1.061, 6.597, 11.035], [6.465, 2.39, 7.095], [7.799, 2.324, 11.137], [0.283, 6.699, 9.638], [8.625, 6.299, 11.836], [6.41, 4.657, 19.128], [8.011, 0.754, 18.781], [4.598, 0.561, 20.904], [8.09, 1.823, 22.483], [8.358, 1.483, 14.079], [0.943, 5.938, 18.663], [2.704, 3.247, 17.402], [6.336, 2.974, 22.912], [5.741, 4.085, 15.44], [6.24, 8.566, 17.491], [9.836, 4.409, 21.381], [2.749, 4.889, 19.2], [4.597, 5.811, 20.899], [9.843, 0.532, 22.857], [1.087, 0.566, 20.9], [4.592, 7.07, 22.48], [2.882, 9.819, 19.34], [9.806, 7.197, 18.824], [9.846, 8.224, 22.91], [8.093, 8.539, 21.097], [4.595, 8.538, 21.092], [6.359, 9.881, 19.266], [0.894, 7.091, 16.729], [4.591, 1.823, 22.483], [8.034, 1.962, 17.029], [4.702, 5.824, 18.791], [10.04, 2.727, 15.304], [6.372, 3.362, 17.264], [8.126, 4.536, 17.195], [1.088, 1.824, 22.482], [9.809, 9.894, 19.093], [1.087, 3.29, 21.091], [1.089, 7.074, 22.477], [4.608, 9.704, 17.41], [2.908, 1.844, 18.82], [9.76, 3.22, 17.353], [6.347, 0.533, 22.855], [4.59, 3.285, 21.088], [2.839, 5.781, 22.842], [9.843, 9.661, 21.384], [8.086, 5.816, 20.9], [2.838, 4.404, 21.378], [8.087, 3.29, 21.093], [1.082, 5.814, 20.897], [6.306, 1.936, 18.903], [2.651, 7.511, 18.538], [6.416, 7.159, 18.954], [9.857, 8.635, 17.238], [4.728, 6.981, 17.099], [2.84, 8.221, 22.908], [1.396, 9.422, 17.708], [4.686, 0.68, 18.729], [9.825, 4.664, 19.16], [6.341, 5.781, 22.856], [4.492, 4.167, 17.652], [6.34, 8.223, 22.914], [2.904, 7.171, 16.189], [6.346, 9.656, 21.386], [8.098, 0.566, 20.902], [0.968, 0.714, 18.821], [8.117, 6.016, 18.639], [6.339, 4.408, 21.383], [7.908, 9.826, 17.267], [9.838, 2.975, 22.91], [2.84, 0.532, 22.851], [8.092, 7.071, 22.484], [2.839, 2.973, 22.908], [5.386, 6.216, 13.97], [9.74, 1.934, 18.982], [1.092, 8.541, 21.086], [9.837, 5.782, 22.852], [2.843, 9.657, 21.383], [4.598, 0.465, 14.844], [1.014, 1.119, 15.397], [0.967, 1.884, 17.222], [9.553, 1.993, 14.239], [8.314, 0.445, 15.679], [9.735, 0.653, 11.457], [0.243, 0.696, 12.348], [7.108, 6.982, 14.839], [10.145, 10.093, 15.886], [6.125, 8.75, 15.219], [2.355, 8.848, 18.515], [3.29, 5.401, 15.435], [5.76, 7.293, 12.34], [8.04, 7.309, 16.787], [4.167, 1.383, 15.744], [0.222, 1.445, 13.51], [4.957, 1.742, 16.823], [2.93, 1.968, 15.687]]}, "structure_after_r2SCAN": {"cell_angstrom": [10.5, 10.5, 28.0], "elements": "O O Si O O O O Si Si O O Si O O O Si O O Si Si Si O O Si O O O Si O O Si Si O O O O O Si Si O O O Si Si O O Si O O Si O O O O O O O O O Si O Si Si O O O O Si Si O O Si O Hf O Hf O Hf Hf O O Hf Hf O O O O Hf O O O O O O O Hf O Hf O Hf O Hf O O Hf O O Hf O O O Hf O Hf O O O O O Hf O O O Hf O O O O Hf Hf O Hf Hf Hf O O O Hf O O O O O Hf O Mg O B Mg O B Mg O O B O Mg O B O O O", "tags": "011101000101001110010010000011001100010010101110111010100001101011110111112211121121222211222112111112122111222222221111121112121221121222211222111111111111111111", "positions_angstrom": [[2.293, 9.936, 7.062], [8.079, 0.461, 9.356], [4.604, 9.355, 14.339], [2.284, 5.539, 10.734], [10.026, 10.475, 7.267], [10.237, 6.317, 12.009], [7.614, 9.796, 5.958], [3.198, 8.731, 6.468], [0.568, 2.601, 8.535], [4.111, 1.419, 12.177], [9.346, 1.275, 5.17], [4.514, 0.0, 11.523], [1.461, 1.271, 8.543], [9.196, 4.045, 5.302], [5.876, 3.44, 12.168], [6.599, 6.035, 9.651], [7.713, 7.143, 12.887], [6.15, 9.936, 8.114], [1.002, 10.329, 7.962], [7.189, 3.743, 11.305], [3.392, 6.002, 7.344], [3.493, 7.612, 7.621], [8.21, 4.7, 12.115], [0.441, 7.893, 5.668], [5.853, 1.203, 6.152], [0.282, 7.858, 7.309], [1.754, 5.787, 7.41], [6.083, 5.442, 6.61], [8.044, 6.622, 10.297], [5.817, 0.192, 10.62], [0.398, 6.431, 8.119], [9.341, 2.633, 6.091], [6.792, 4.422, 9.899], [3.727, 3.403, 10.591], [2.081, 8.043, 5.396], [0.166, 2.857, 6.993], [4.703, 9.292, 5.986], [2.883, 4.407, 9.669], [6.062, 10.117, 6.498], [10.09, 9.16, 5.086], [3.705, 3.89, 13.257], [6.029, 2.026, 8.613], [4.449, 4.897, 14.332], [9.2, 10.286, 5.862], [1.016, 9.482, 9.39], [1.513, 3.753, 9.125], [1.815, 9.439, 10.794], [9.614, 5.577, 7.524], [1.354, 10.428, 12.029], [4.336, 3.031, 12.038], [9.805, 2.5, 9.508], [6.267, 6.156, 8.052], [3.232, 8.538, 14.646], [4.55, 5.86, 6.143], [3.366, 9.858, 10.599], [10.116, 6.56, 5.156], [7.469, 5.895, 5.836], [5.995, 3.833, 6.613], [8.076, 2.392, 7.071], [6.479, 0.559, 9.206], [4.888, 9.328, 12.681], [9.087, 5.544, 5.947], [8.891, 1.456, 10.307], [3.85, 4.76, 8.314], [1.72, 7.958, 11.442], [0.816, 4.438, 16.981], [5.431, 6.679, 10.508], [1.038, 6.555, 11.038], [6.465, 2.39, 7.095], [7.843, 2.307, 11.128], [0.282, 6.685, 9.638], [8.582, 6.268, 11.816], [6.204, 4.665, 18.839], [7.802, 0.76, 18.472], [4.371, 0.591, 20.596], [7.863, 1.853, 22.175], [8.229, 1.447, 13.781], [0.709, 5.956, 18.359], [2.478, 3.282, 17.105], [6.109, 3.004, 22.604], [5.572, 4.117, 15.218], [6.009, 8.574, 17.234], [9.609, 4.439, 21.073], [2.517, 4.912, 18.888], [4.37, 5.841, 20.59], [9.616, 0.563, 22.549], [0.86, 0.597, 20.592], [4.365, 7.101, 22.172], [2.652, 9.837, 19.035], [9.588, 7.221, 18.548], [9.619, 8.254, 22.602], [7.866, 8.569, 20.789], [4.368, 8.568, 20.784], [6.136, 9.893, 18.964], [0.659, 7.099, 16.443], [4.364, 1.853, 22.175], [7.818, 1.954, 16.724], [4.484, 5.821, 18.491], [9.834, 2.768, 15.025], [6.174, 3.362, 17.006], [7.918, 4.544, 16.911], [0.861, 1.854, 22.174], [9.597, 9.91, 18.792], [0.86, 3.321, 20.782], [0.862, 7.104, 22.169], [4.366, 9.701, 17.132], [2.688, 1.866, 18.519], [9.54, 3.23, 17.035], [6.12, 0.563, 22.547], [4.363, 3.315, 20.78], [2.612, 5.811, 22.534], [9.616, 9.691, 21.076], [7.859, 5.847, 20.592], [2.612, 4.434, 21.07], [7.86, 3.32, 20.784], [0.855, 5.844, 20.589], [6.101, 1.937, 18.636], [2.433, 7.536, 18.221], [6.186, 7.16, 18.679], [9.646, 8.639, 16.945], [4.502, 6.974, 16.815], [2.613, 8.251, 22.6], [1.184, 9.446, 17.39], [4.463, 0.7, 18.433], [9.603, 4.686, 18.869], [6.114, 5.812, 22.548], [4.281, 4.144, 17.399], [6.113, 8.253, 22.606], [2.675, 7.16, 15.909], [6.119, 9.687, 21.078], [7.871, 0.596, 20.593], [0.756, 0.734, 18.516], [7.902, 6.027, 18.354], [6.112, 4.438, 21.074], [7.692, 9.814, 16.978], [9.611, 3.005, 22.602], [2.613, 0.562, 22.542], [7.865, 7.101, 22.176], [2.612, 3.003, 22.6], [5.204, 6.224, 13.769], [9.526, 1.945, 18.671], [0.865, 8.571, 20.778], [9.61, 5.813, 22.544], [2.616, 9.687, 21.075], [4.411, 0.422, 14.625], [0.841, 1.099, 15.138], [0.762, 1.905, 16.927], [9.4, 1.996, 13.969], [8.094, 0.423, 15.37], [9.753, 0.522, 11.272], [0.218, 0.647, 12.195], [6.935, 6.887, 14.7], [9.928, 10.111, 15.615], [5.932, 8.706, 15.024], [2.139, 8.874, 18.194], [3.084, 5.376, 15.196], [5.711, 7.35, 12.219], [7.832, 7.289, 16.54], [3.973, 1.366, 15.489], [0.117, 1.472, 13.294], [4.774, 1.741, 16.55], [2.744, 1.954, 15.415]]}, "run_times": ["melt and quench of 2 cells with the learned potential PET-MAD, 64 runs (162 atoms): 2,674 to 4,575 s each on 4 vCPUs (AMD EPYC, Intel Xeon).", "r²SCAN relaxation, 128 runs (162 atoms): 99 to 1,332 s each on 16 vCPUs (AMD EPYC, Intel Xeon).", "HSE06 single point, 4 runs (162 atoms): 365 to 832 s each on 16 vCPUs (AMD EPYC, Intel Xeon)."]}